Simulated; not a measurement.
{"formula": "BiFeO3", "space_group": "C2/m", "property": "magnetic ground state among collinear orders", "method": {"name": "r²SCAN+U (U = 2.5 eV on Fe)", "program": "dft", "known_error": "On oxides and halides with a U in our tests, it told rightly whether a magnet has a net moment or is an antiferromagnet in 158 of 184, missed measured ordered moments by 0.3 μB on average, and gave an order to 10 of 11 that really have none. Its competing phases and elements may have used any of our builds. Put on one zero, their energies agreed within 0.13 meV per atom in nine of ten, but about one magnetic run in fifty ended in another state."}, "notes": ["The moments are spins alone, and a site's is that within a sphere whose radius is about 0.4 of its atom's shortest bond.", "A label such as Fe1 counts that element's sites, in the structure's order.", "The values with spin–orbit coupling rest on a further run, with no atom moved and the spins started along c. All the others leave it out.", "A real form can lie above another if it is made at high pressure or temperature. DFT can also misrank two forms, as r²SCAN puts rutile above anatase, and hcp Co above bcc.", "In our tests on oxides, the gap in r²SCAN with a U missed measured ones by 0.5 eV on average, and was about as often too wide as too narrow.", "With spin–orbit coupling a gap in r²SCAN+U is usually too narrow, so it needn't be nearer the real one than the gap without."], "caution": "Some of these results are doubtful; see the notes after them.", "structure": {"cell": {"a": 17.795, "b": 7.856, "c": 5.581, "beta": 108.44}, "sites": [["Bi", "4i", 0.0836, 0, 0.7753], ["Bi", "4i", 0.2529, 0, 0.5407], ["Bi", "4i", 0.4139, 0, 0.2108], ["Fe", "4e", 0.25, 0.25, 0], ["Fe", "8j", 0.0825, 0.2479, 0.3188], ["O", "4g", 0, 0.2182, 0], ["O", "4h", 0, 0.1828, 0.5], ["O", "4i", 0.1148, 0, 0.4151], ["O", "4i", 0.2298, 0, 0.9189], ["O", "4i", 0.442, 0, 0.6301], ["O", "8j", 0.1534, 0.2896, 0.7032], ["O", "8j", 0.1796, 0.2765, 0.2271]], "relaxed_in": "r²SCAN+U (U = 2.5 eV on Fe)", "starting_structure": "a calculated one from the Alexandria database"}, "values": {"magnetic_order": "antiferromagnetic", "kind_of_order_is_decided_in_this_method": true, "net_moment_μB_per_formula_unit": 0.0, "site_moments_μB": {"Fe1": [3.94, -3.94], "Fe2": [3.87, -3.87], "O6": [0.03, -0.03], "O7": [0.03, -0.03]}, "with_spin_orbit": {"sizes_of_spin_moments_μB": {"Fe": 3.89}}, "without_it_on_the_same_k_points": {"sizes_of_spin_moments_μB": {"Fe": 3.89}}, "list_of_orders": [{"order": "the ground state's order (spins opposed in all of the Fe2–Fe2 pairs at 3.86 Å, all at 3.91 Å, all of the Fe1–Fe2 pairs at 3.93 Å and all at 4.03 Å)", "energy_meV_per_magnetic_atom": -209}, {"order": "spins opposed in all of the Fe2–Fe2 pairs at 3.86 Å, all at 3.91 Å, all of the Fe1–Fe2 pairs at 3.93 Å and none at 4.03 Å", "energy_meV_per_magnetic_atom": -165}, {"order": "spins opposed in all of the Fe2–Fe2 pairs at 3.86 Å, none at 3.91 Å, all of the Fe1–Fe2 pairs at 3.93 Å and all at 4.03 Å", "energy_meV_per_magnetic_atom": -155}, {"order": "parallel spins", "energy_meV_per_magnetic_atom": 0}]}, "measured": ["Measured on BiFeO3 (perovskite): saturation moment per atom 0.01 μB (in a saturating field, 5 K, weak ferromagnetism of canted antiferromagnet, epitaxial film, SQUID magnetometry)."], "ground_state": {"method": "r²SCAN+U", "program": "dft", "energy_above_hull_meV_per_atom": 15}, "notes_on_the_results": {"notes": ["By their coarse meshes of k-points, the list's energies can be several meV off.", "Another structure of this formula, a measured one (COD 2102909) in space group R3c, lies 11 meV per atom below the crystal.", "Spins are opposed in all of the Fe2–Fe2 pairs at 3.83 Å and in all at 3.89 Å. The spins form alternating (1 1 −1) layers, 2.3 Å apart. The pairs that O bridges at over 140° are Fe–O–Fe at 3.83 to 4.06 Å (143 to 166°), all opposed.", "This is the lowest state found from 27 collinear starts. The list's distances and energies, per Fe, are from rougher runs with fewer k-points, on the structure relaxed from parallel spins. With the two compared states relaxed and with the full k-points, this state lies 215 meV per Fe below parallel spins. The list leaves out further states, from −155 up.", "The ground state's band edges weren't searched for again with spin–orbit coupling, so its gap with that may be too wide."]}}